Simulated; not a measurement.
{"material": "amorphous ScYO₃ on 4H-SiC", "family": "amorphous insulators on GaN and silicon carbide", "design": {"channel": "4H-SiC", "host": "Y", "guest": "Sc", "share": 0.5, "nitrogen": 0}, "what": "one periodic stack of amorphous ScYO₃ and 4H-SiC(0001), with two interfaces", "formula": "Sc19Y19C120H24O69Si120", "method": "Quenched from the melt with the learned potential PET-MAD, and partly relaxed in r²SCAN with the channel's inner planes held. The barriers use this stack's line-up, HSE06 edges for the channel, and dielectric-dependent PBE0 edges for the vibrating glass. The channel is two mirrored halves, whose backs are capped with hydrogen and face each other across a gap.", "check_against_measurements": {"summary": "Barriers for holes were compared with 18 photoemission values from three groups, mostly of simple oxides on GaN. A change of insulator within one group's values was 0.63 eV off, against 1.03 eV for predicting no change, but among the metal oxides alone it was hardly better than predicting no change. Barriers for electrons failed the same check (1.6 eV off, no better than no change), and oxynitrides, the interface's own dipole and the other properties are unchecked.", "properties": {"barrier for holes": {"bar": "missed, with an error in a change of 0.63 eV, where 0.5 was allowed and predicting no change gives 1.03", "least_change_taken_as_resolved": "0.65 eV"}}, "failed": {"barrier for electrons": "an error in a change of 1.63 eV, against a bar of 0.50 and 1.60 for predicting no change"}}, "known_limit": "Against 12 measured cases on GaN and SiC, ten of this method's conduction edges were within about 0.8 eV, as often high as low. MgO's was about 3 eV too low, and that of an oxide of Al and Ti 1.5 eV too high. So a change in the barrier for electrons between insulators was no better than predicting none.", "caveats": ["By our own rule, a cell is partly crystallised if its cations' strongest Bragg peak is over half a perfect crystal's. Glassy ones have 0.15 to 0.4 of it, and some lie between.", "The hybrid's gaps of these glasses can miss those of real films by about 2 eV either way. Silica's is 9.9 eV against a measured 8.9 (Afanas'ev and Stesmans, 2000), and MgO's barriers on GaN are 2.3 eV for holes and 0.1 for electrons, against a measured 1.2 and 2.8 (Supardan and colleagues, 2019)."], "quench_ps": 13.8, "partly_crystallised": false, "strongest_bragg_peak_of_the_cations": 0.273, "barriers_ev": {"electrons": 0.354, "holes": 2.39}, "r2scan_gap_at_one_k_point_ev": 1.851, "largest_force_left_ev_angstrom": 0.09, "structure_from_learned_potential": {"lattice_angstrom": [[9.228, 5.328, 0.0], [-9.228, 5.328, 0.0], [0.0, 0.0, 47.387]], "sites_fractional": [["Si", 0.9968, 0.4992, 0.5793], ["Si", 0.1664, 0.8349, 0.5798], ["Si", 0.0014, 0.0012, 0.5787], ["Si", 0.1674, 0.3373, 0.579], ["Si", 0.3375, 0.6725, 0.5783], ["Si", 0.3358, 0.1726, 0.5802], ["Si", 0.5065, 0.5052, 0.578], ["Si", 0.6695, 0.8361, 0.5798], ["Si", 0.5045, 0.0038, 0.5794], ["Si", 0.6674, 0.3376, 0.578], ["Si", 0.836, 0.6698, 0.577], ["Si", 0.8383, 0.1682, 0.5783], ["C", 0.1663, 0.6682, 0.5661], ["C", 0.335, 0.003, 0.567], ["C", 0.1681, 0.1696, 0.5661], ["C", 0.336, 0.5029, 0.5658], ["C", 0.5038, 0.8381, 0.5653], ["C", 0.5005, 0.3351, 0.5649], ["C", 0.6698, 0.6711, 0.5647], ["C", 0.8358, 0.0013, 0.5653], ["C", 0.6702, 0.1701, 0.5659], ["C", 0.8338, 0.5017, 0.5646], ["C", 0.0033, 0.8367, 0.565], ["C", 0.0019, 0.3358, 0.5652], ["Si", 0.1663, 0.6671, 0.5258], ["Si", 0.3335, 0.0004, 0.5261], ["Si", 0.167, 0.1672, 0.5257], ["Si", 0.3336, 0.5003, 0.5256], ["Si", 0.5008, 0.8344, 0.5255], ["Si", 0.4997, 0.3333, 0.5253], ["Si", 0.667, 0.6676, 0.5251], ["Si", 0.8335, 0.9999, 0.5254], ["Si", 0.6672, 0.167, 0.5256], ["Si", 0.8334, 0.5, 0.5251], ["Si", 0.0009, 0.8341, 0.5252], ["Si", 0.0004, 0.3338, 0.5254], ["C", 0.1667, 0.5, 0.512], ["C", 0.3333, 0.8333, 0.512], ["C", 0.1667, 1.0, 0.512], ["C", 0.3333, 0.3333, 0.512], ["C", 0.5, 0.6667, 0.512], ["C", 0.5, 0.1667, 0.512], ["C", 0.6667, 0.5, 0.512], ["C", 0.8333, 0.8333, 0.512], ["C", 0.6667, 1.0, 0.512], ["C", 0.8333, 0.3333, 0.512], ["C", 0.0, 0.6667, 0.512], ["C", 0.0, 0.1667, 0.512], ["Si", 0.1667, 0.5, 0.472], ["Si", 0.3333, 0.8333, 0.472], ["Si", 0.1667, 1.0, 0.472], ["Si", 0.3333, 0.3333, 0.472], ["Si", 0.5, 0.6667, 0.472], ["Si", 0.5, 0.1667, 0.472], ["Si", 0.6667, 0.5, 0.472], ["Si", 0.8333, 0.8333, 0.472], ["Si", 0.6667, 1.0, 0.472], ["Si", 0.8333, 0.3333, 0.472], ["Si", 0.0, 0.6667, 0.472], ["Si", 0.0, 0.1667, 0.472], ["C", 0.1667, 0.6667, 0.4587], ["C", 0.3333, 0.0, 0.4587], ["C", 0.1667, 0.1667, 0.4587], ["C", 0.3333, 0.5, 0.4587], ["C", 0.5, 0.8333, 0.4587], ["C", 0.5, 0.3333, 0.4587], ["C", 0.6667, 0.6667, 0.4587], ["C", 0.8333, 0.0, 0.4587], ["C", 0.6667, 0.1667, 0.4587], ["C", 0.8333, 0.5, 0.4587], ["C", 0.0, 0.8333, 0.4587], ["C", 0.0, 0.3333, 0.4587], ["Si", 0.1667, 0.6667, 0.4189], ["Si", 0.3333, 0.0, 0.4189], ["Si", 0.1667, 0.1667, 0.4189], ["Si", 0.3333, 0.5, 0.4189], ["Si", 0.5, 0.8333, 0.4189], ["Si", 0.5, 0.3333, 0.4189], ["Si", 0.6667, 0.6667, 0.4189], ["Si", 0.8333, 0.0, 0.4189], ["Si", 0.6667, 0.1667, 0.4189], ["Si", 0.8333, 0.5, 0.4189], ["Si", 0.0, 0.8333, 0.4189], ["Si", 0.0, 0.3333, 0.4189], ["C", 1.0, 0.5, 0.4057], ["C", 0.1667, 0.8333, 0.4057], ["C", 0.0, 0.0, 0.4057], ["C", 0.1667, 0.3333, 0.4057], ["C", 0.3333, 0.6667, 0.4057], ["C", 0.3333, 0.1667, 0.4057], ["C", 0.5, 0.5, 0.4057], ["C", 0.6667, 0.8333, 0.4057], ["C", 0.5, 1.0, 0.4057], ["C", 0.6667, 0.3333, 0.4057], ["C", 0.8333, 0.6667, 0.4057], ["C", 0.8333, 0.1667, 0.4057], ["Si", 1.0, 0.5, 0.3658], ["Si", 0.1667, 0.8333, 0.3658], ["Si", 0.0, 0.0, 0.3658], ["Si", 0.1667, 0.3333, 0.3658], ["Si", 0.3333, 0.6667, 0.3658], ["Si", 0.3333, 0.1667, 0.3658], ["Si", 0.5, 0.5, 0.3658], ["Si", 0.6667, 0.8333, 0.3658], ["Si", 0.5, 1.0, 0.3658], ["Si", 0.6667, 0.3333, 0.3658], ["Si", 0.8333, 0.6667, 0.3658], ["Si", 0.8333, 0.1667, 0.3658], ["C", 0.1667, 0.6667, 0.3525], ["C", 0.3333, 0.0, 0.3525], ["C", 0.1667, 0.1667, 0.3525], ["C", 0.3333, 0.5, 0.3525], ["C", 0.5, 0.8333, 0.3525], ["C", 0.5, 0.3333, 0.3525], ["C", 0.6667, 0.6667, 0.3525], ["C", 0.8333, 0.0, 0.3525], ["C", 0.6667, 0.1667, 0.3525], ["C", 0.8333, 0.5, 0.3525], ["C", 0.0, 0.8333, 0.3525], ["C", 0.0, 0.3333, 0.3525], ["H", 0.1667, 0.6667, 0.3299], ["H", 0.3333, 0.0, 0.3299], ["H", 0.1667, 0.1667, 0.3299], ["H", 0.3333, 0.5, 0.3299], ["H", 0.5, 0.8333, 0.3299], ["H", 0.5, 0.3333, 0.3299], ["H", 0.6667, 0.6667, 0.3299], ["H", 0.8333, 0.0, 0.3299], ["H", 0.6667, 0.1667, 0.3299], ["H", 0.8333, 0.5, 0.3299], ["H", 0.0, 0.8333, 0.3299], ["H", 0.0, 0.3333, 0.3299], ["Si", 0.9954, 0.4976, 0.9989], ["Si", 0.1701, 0.8389, 0.9996], ["Si", 0.9985, 0.9981, 0.0016], ["Si", 0.1656, 0.3309, 0.9987], ["Si", 0.3263, 0.6623, 0.0007], ["Si", 0.3373, 0.1728, 0.0001], ["Si", 0.5032, 0.5071, 0.0003], ["Si", 0.6607, 0.835, 0.9996], ["Si", 0.4965, 0.0002, 0.9988], ["Si", 0.6661, 0.3408, 0.0003], ["Si", 0.8384, 0.6718, 0.0006], ["Si", 0.8323, 0.164, 0.9993], ["C", 0.1621, 0.6666, 0.0127], ["C", 0.3349, 0.0043, 0.0133], ["C", 0.167, 0.1676, 0.013], ["C", 0.3317, 0.4984, 0.0129], ["C", 0.4948, 0.8328, 0.013], ["C", 0.5009, 0.3393, 0.0139], ["C", 0.6697, 0.6723, 0.0132], ["C", 0.8298, 0.9987, 0.0134], ["C", 0.6657, 0.1687, 0.0118], ["C", 0.8342, 0.5029, 0.0134], ["C", 0.0032, 0.8348, 0.0142], ["C", 0.9994, 0.3326, 0.0125], ["Si", 0.1654, 0.6665, 0.0528], ["Si", 0.3337, 0.0007, 0.053], ["Si", 0.167, 0.1672, 0.053], ["Si", 0.3327, 0.4992, 0.053], ["Si", 0.4991, 0.8334, 0.053], ["Si", 0.5001, 0.3344, 0.0533], ["Si", 0.6674, 0.6679, 0.0531], ["Si", 0.8323, 0.9997, 0.0531], ["Si", 0.6664, 0.1669, 0.0525], ["Si", 0.8338, 0.5005, 0.0531], ["Si", 0.0008, 0.8333, 0.0535], ["Si", 0.0, 0.3332, 0.0526], ["C", 0.1667, 0.5, 0.0663], ["C", 0.3333, 0.8333, 0.0663], ["C", 0.1667, 1.0, 0.0663], ["C", 0.3333, 0.3333, 0.0663], ["C", 0.5, 0.6667, 0.0663], ["C", 0.5, 0.1667, 0.0663], ["C", 0.6667, 0.5, 0.0663], ["C", 0.8333, 0.8333, 0.0663], ["C", 0.6667, 1.0, 0.0663], ["C", 0.8333, 0.3333, 0.0663], ["C", 0.0, 0.6667, 0.0663], ["C", 0.0, 0.1667, 0.0663], ["Si", 0.1667, 0.5, 0.1063], ["Si", 0.3333, 0.8333, 0.1063], ["Si", 0.1667, 1.0, 0.1063], ["Si", 0.3333, 0.3333, 0.1063], ["Si", 0.5, 0.6667, 0.1063], ["Si", 0.5, 0.1667, 0.1063], ["Si", 0.6667, 0.5, 0.1063], ["Si", 0.8333, 0.8333, 0.1063], ["Si", 0.6667, 1.0, 0.1063], ["Si", 0.8333, 0.3333, 0.1063], ["Si", 0.0, 0.6667, 0.1063], ["Si", 0.0, 0.1667, 0.1063], ["C", 0.1667, 0.6667, 0.1196], ["C", 0.3333, 0.0, 0.1196], ["C", 0.1667, 0.1667, 0.1196], ["C", 0.3333, 0.5, 0.1196], ["C", 0.5, 0.8333, 0.1196], ["C", 0.5, 0.3333, 0.1196], ["C", 0.6667, 0.6667, 0.1196], ["C", 0.8333, 0.0, 0.1196], ["C", 0.6667, 0.1667, 0.1196], ["C", 0.8333, 0.5, 0.1196], ["C", 0.0, 0.8333, 0.1196], ["C", 0.0, 0.3333, 0.1196], ["Si", 0.1667, 0.6667, 0.1594], ["Si", 0.3333, 0.0, 0.1594], ["Si", 0.1667, 0.1667, 0.1594], ["Si", 0.3333, 0.5, 0.1594], ["Si", 0.5, 0.8333, 0.1594], ["Si", 0.5, 0.3333, 0.1594], ["Si", 0.6667, 0.6667, 0.1594], ["Si", 0.8333, 0.0, 0.1594], ["Si", 0.6667, 0.1667, 0.1594], ["Si", 0.8333, 0.5, 0.1594], ["Si", 0.0, 0.8333, 0.1594], ["Si", 0.0, 0.3333, 0.1594], ["C", 1.0, 0.5, 0.1726], ["C", 0.1667, 0.8333, 0.1726], ["C", 0.0, 0.0, 0.1726], ["C", 0.1667, 0.3333, 0.1726], ["C", 0.3333, 0.6667, 0.1726], ["C", 0.3333, 0.1667, 0.1726], ["C", 0.5, 0.5, 0.1726], ["C", 0.6667, 0.8333, 0.1726], ["C", 0.5, 1.0, 0.1726], ["C", 0.6667, 0.3333, 0.1726], ["C", 0.8333, 0.6667, 0.1726], ["C", 0.8333, 0.1667, 0.1726], ["Si", 1.0, 0.5, 0.2125], ["Si", 0.1667, 0.8333, 0.2125], ["Si", 0.0, 0.0, 0.2125], ["Si", 0.1667, 0.3333, 0.2125], ["Si", 0.3333, 0.6667, 0.2125], ["Si", 0.3333, 0.1667, 0.2125], ["Si", 0.5, 0.5, 0.2125], ["Si", 0.6667, 0.8333, 0.2125], ["Si", 0.5, 1.0, 0.2125], ["Si", 0.6667, 0.3333, 0.2125], ["Si", 0.8333, 0.6667, 0.2125], ["Si", 0.8333, 0.1667, 0.2125], ["C", 0.1667, 0.6667, 0.2258], ["C", 0.3333, 0.0, 0.2258], ["C", 0.1667, 0.1667, 0.2258], ["C", 0.3333, 0.5, 0.2258], ["C", 0.5, 0.8333, 0.2258], ["C", 0.5, 0.3333, 0.2258], ["C", 0.6667, 0.6667, 0.2258], ["C", 0.8333, 0.0, 0.2258], ["C", 0.6667, 0.1667, 0.2258], ["C", 0.8333, 0.5, 0.2258], ["C", 0.0, 0.8333, 0.2258], ["C", 0.0, 0.3333, 0.2258], ["H", 0.1667, 0.6667, 0.2484], ["H", 0.3333, 0.0, 0.2484], ["H", 0.1667, 0.1667, 0.2484], ["H", 0.3333, 0.5, 0.2484], ["H", 0.5, 0.8333, 0.2484], ["H", 0.5, 0.3333, 0.2484], ["H", 0.6667, 0.6667, 0.2484], ["H", 0.8333, 0.0, 0.2484], ["H", 0.6667, 0.1667, 0.2484], ["H", 0.8333, 0.5, 0.2484], ["H", 0.0, 0.8333, 0.2484], ["H", 0.0, 0.3333, 0.2484], ["O", 0.5748, 0.7477, 0.6859], ["O", 0.351, 0.8974, 0.9096], ["O", 0.2043, 0.2351, 0.6664], ["Y", 0.9961, 0.1511, 0.6449], ["O", 0.7767, 0.4616, 0.775], ["O", 0.8029, 0.8629, 0.7324], ["O", 0.1445, 0.9378, 0.672], ["O", 0.181, 0.8556, 0.965], ["O", 0.3186, 0.5325, 0.6604], ["O", 0.1383, 0.5506, 0.8034], ["Y", 0.5922, 0.8289, 0.7529], ["Sc", 0.6992, 0.5186, 0.639], ["O", 0.8874, 0.9704, 0.6772], ["O", 0.4329, 0.1596, 0.6837], ["Y", 0.1673, 0.1593, 0.7707], ["O", 0.0059, 0.7363, 0.7892], ["Sc", 0.8872, 0.068, 0.7128], ["Sc", 0.3478, 0.3785, 0.6376], ["O", 0.3392, 0.1849, 0.6151], ["O", 0.0355, 0.0766, 0.808], ["O", 0.6912, 0.0469, 0.734], ["O", 0.9015, 0.2395, 0.677], ["Sc", 0.637, 0.7434, 0.8167], ["O", 0.8104, 0.8496, 0.8436], ["Y", 0.3467, 0.0147, 0.644], ["Y", 0.7764, 0.2652, 0.7615], ["O", 0.2386, 0.0136, 0.7837], ["O", 0.239, 0.8342, 0.8404], ["O", 0.4083, 0.604, 0.7352], ["Y", 0.5082, 0.37, 0.9353], ["O", 0.1608, 0.3241, 0.9635], ["O", 0.6801, 0.9254, 0.7959], ["Sc", 0.4285, 0.543, 0.6935], ["O", 0.0511, 0.7483, 0.7323], ["O", 0.5208, 0.5278, 0.9659], ["Y", 0.8405, 0.6733, 0.7546], ["O", 0.3058, 0.8049, 0.6628], ["O", 0.9791, 0.3052, 0.9175], ["Sc", 0.583, 0.3696, 0.6978], ["O", 0.4563, 0.6985, 0.8331], ["Sc", 0.0308, 0.8511, 0.9381], ["O", 0.3457, 0.7707, 0.7724], ["Y", 0.5149, 0.8153, 0.6456], ["O", 0.2948, 0.3902, 0.7748], ["Y", 0.7787, 0.2827, 0.9376], ["Y", 0.0096, 0.1251, 0.9336], ["Sc", 0.1684, 0.7898, 0.6954], ["O", 0.6623, 0.5661, 0.721], ["O", 0.8422, 0.673, 0.6115], ["Y", 0.7206, 0.2163, 0.6414], ["O", 0.0637, 0.5769, 0.6853], ["O", 0.8563, 0.8709, 0.918], ["Sc", 0.7076, 0.7098, 0.9435], ["O", 0.8519, 0.6871, 0.9658], ["O", 0.8491, 0.1677, 0.6131], ["Y", 0.8268, 0.7164, 0.8806], ["O", 0.1661, 0.3377, 0.6142], ["O", 0.1572, 0.8373, 0.6152], ["O", 0.5135, 0.0129, 0.6145], ["O", 0.5249, 0.4619, 0.6665], ["Sc", 0.5397, 0.0662, 0.7061], ["Sc", 0.3569, 0.0437, 0.9359], ["Sc", 0.238, 0.143, 0.6975], ["O", 0.8473, 0.2683, 0.8068], ["Y", 0.4387, 0.796, 0.9357], ["O", 0.6444, 0.5729, 0.9104], ["O", 0.9853, 0.4891, 0.6135], ["O", 0.084, 0.1211, 0.7277], ["O", 0.3055, 0.6428, 0.9664], ["Sc", 0.7625, 0.7627, 0.6934], ["O", 0.5861, 0.0301, 0.6681], ["Sc", 0.3153, 0.7355, 0.8151], ["O", 0.9992, 0.9951, 0.6139], ["Sc", 0.1382, 0.4765, 0.9393], ["O", 0.6792, 0.2801, 0.7208], ["O", 0.8412, 0.6864, 0.6649], ["Sc", 0.8986, 0.3965, 0.6984], ["O", 0.3581, 0.191, 0.9659], ["Y", 0.8512, 0.0787, 0.8218], ["O", 0.0046, 0.7212, 0.9057], ["O", 0.6689, 0.8373, 0.6139], ["Sc", 0.2206, 0.8573, 0.759], ["Sc", 0.9852, 0.8329, 0.6388], ["O", 0.667, 0.3455, 0.6128], ["O", 0.2622, 0.6151, 0.91], ["Y", 0.162, 0.5868, 0.643], ["Y", 0.1976, 0.5177, 0.7606], ["O", 0.7453, 0.3945, 0.669], ["O", 0.3436, 0.683, 0.6125], ["O", 0.9919, 0.9871, 0.9678], ["O", 0.6383, 0.828, 0.9647], ["O", 0.3396, 0.9305, 0.7229], ["O", 0.9805, 0.3734, 0.7392], ["O", 0.6296, 0.6542, 0.7777], ["O", 0.3917, 0.3343, 0.7201], ["O", 0.1726, 0.0508, 0.9222], ["Y", 0.9244, 0.5177, 0.8117], ["Y", 0.1858, 0.7366, 0.8832], ["O", 0.5531, 0.2091, 0.92], ["O", 0.9346, 0.6554, 0.8478], ["O", 0.5211, 0.506, 0.6125], ["O", 0.8311, 0.1521, 0.9646], ["Y", 0.0744, 0.8874, 0.8214], ["Sc", 0.4817, 0.4819, 0.7525], ["O", 0.6705, 0.3616, 0.9661], ["O", 0.9828, 0.4804, 0.964], ["O", 0.4834, 0.9881, 0.9641]]}, "structure_after_r2scan": {"lattice_angstrom": [[9.228, 5.328, 0.0], [-9.228, 5.328, 0.0], [0.0, 0.0, 47.387]], "sites_fractional": [["Si", 0.996, 0.4976, 0.5788], ["Si", 0.1625, 0.8307, 0.5791], ["Si", 0.9989, 0.997, 0.5782], ["Si", 0.1658, 0.334, 0.5789], ["Si", 0.3347, 0.6685, 0.578], ["Si", 0.3341, 0.1677, 0.5796], ["Si", 0.5051, 0.5013, 0.5779], ["Si", 0.6668, 0.8328, 0.5796], ["Si", 0.502, 0.9995, 0.5788], ["Si", 0.6663, 0.3326, 0.5777], ["Si", 0.8325, 0.6658, 0.5768], ["Si", 0.8374, 0.1658, 0.5781], ["C", 0.1651, 0.6658, 0.5657], ["C", 0.3329, 0.9993, 0.5666], ["C", 0.1665, 0.1665, 0.5661], ["C", 0.3346, 0.4997, 0.5658], ["C", 0.5013, 0.8343, 0.5652], ["C", 0.4995, 0.3318, 0.5649], ["C", 0.6673, 0.6681, 0.5647], ["C", 0.8337, 0.9985, 0.5653], ["C", 0.6688, 0.1661, 0.5656], ["C", 0.832, 0.4988, 0.5645], ["C", 0.9998, 0.8327, 0.5647], ["C", 0.001, 0.3336, 0.5651], ["Si", 0.1661, 0.6666, 0.5256], ["Si", 0.3331, 0.9997, 0.5259], ["Si", 0.1666, 0.1667, 0.5257], ["Si", 0.3334, 0.4996, 0.5256], ["Si", 0.5004, 0.8337, 0.5254], ["Si", 0.4997, 0.3328, 0.5252], ["Si", 0.6665, 0.6671, 0.5251], ["Si", 0.8331, 0.9994, 0.5254], ["Si", 0.6671, 0.1663, 0.5254], ["Si", 0.8331, 0.4996, 0.525], ["Si", 0.0, 0.8333, 0.525], ["Si", 0.0004, 0.3334, 0.5253], ["C", 0.1667, 0.5, 0.512], ["C", 0.3333, 0.8333, 0.512], ["C", 0.1667, 1.0, 0.512], ["C", 0.3333, 0.3333, 0.512], ["C", 0.5, 0.6667, 0.512], ["C", 0.5, 0.1667, 0.512], ["C", 0.6667, 0.5, 0.512], ["C", 0.8333, 0.8333, 0.512], ["C", 0.6667, 1.0, 0.512], ["C", 0.8333, 0.3333, 0.512], ["C", 0.0, 0.6667, 0.512], ["C", 0.0, 0.1667, 0.512], ["Si", 0.1667, 0.5, 0.472], ["Si", 0.3333, 0.8333, 0.472], ["Si", 0.1667, 1.0, 0.472], ["Si", 0.3333, 0.3333, 0.472], ["Si", 0.5, 0.6667, 0.472], ["Si", 0.5, 0.1667, 0.472], ["Si", 0.6667, 0.5, 0.472], ["Si", 0.8333, 0.8333, 0.472], ["Si", 0.6667, 1.0, 0.472], ["Si", 0.8333, 0.3333, 0.472], ["Si", 0.0, 0.6667, 0.472], ["Si", 0.0, 0.1667, 0.472], ["C", 0.1667, 0.6667, 0.4587], ["C", 0.3333, 0.0, 0.4587], ["C", 0.1667, 0.1667, 0.4587], ["C", 0.3333, 0.5, 0.4587], ["C", 0.5, 0.8333, 0.4587], ["C", 0.5, 0.3333, 0.4587], ["C", 0.6667, 0.6667, 0.4587], ["C", 0.8333, 0.0, 0.4587], ["C", 0.6667, 0.1667, 0.4587], ["C", 0.8333, 0.5, 0.4587], ["C", 0.0, 0.8333, 0.4587], ["C", 0.0, 0.3333, 0.4587], ["Si", 0.1667, 0.6667, 0.4189], ["Si", 0.3333, 0.0, 0.4189], ["Si", 0.1667, 0.1667, 0.4189], ["Si", 0.3333, 0.5, 0.4189], ["Si", 0.5, 0.8333, 0.4189], ["Si", 0.5, 0.3333, 0.4189], ["Si", 0.6667, 0.6667, 0.4189], ["Si", 0.8333, 0.0, 0.4189], ["Si", 0.6667, 0.1667, 0.4189], ["Si", 0.8333, 0.5, 0.4189], ["Si", 0.0, 0.8333, 0.4189], ["Si", 0.0, 0.3333, 0.4189], ["C", 1.0, 0.5, 0.4057], ["C", 0.1667, 0.8333, 0.4057], ["C", 0.0, 0.0, 0.4057], ["C", 0.1667, 0.3333, 0.4057], ["C", 0.3333, 0.6667, 0.4057], ["C", 0.3333, 0.1667, 0.4057], ["C", 0.5, 0.5, 0.4057], ["C", 0.6667, 0.8333, 0.4057], ["C", 0.5, 1.0, 0.4057], ["C", 0.6667, 0.3333, 0.4057], ["C", 0.8333, 0.6667, 0.4057], ["C", 0.8333, 0.1667, 0.4057], ["Si", 1.0, 0.5, 0.3658], ["Si", 0.1667, 0.8333, 0.3658], ["Si", 0.0, 0.0, 0.3658], ["Si", 0.1667, 0.3333, 0.3658], ["Si", 0.3333, 0.6667, 0.3658], ["Si", 0.3333, 0.1667, 0.3658], ["Si", 0.5, 0.5, 0.3658], ["Si", 0.6667, 0.8333, 0.3658], ["Si", 0.5, 1.0, 0.3658], ["Si", 0.6667, 0.3333, 0.3658], ["Si", 0.8333, 0.6667, 0.3658], ["Si", 0.8333, 0.1667, 0.3658], ["C", 0.1667, 0.6667, 0.3525], ["C", 0.3333, 0.0, 0.3525], ["C", 0.1667, 0.1667, 0.3525], ["C", 0.3333, 0.5, 0.3525], ["C", 0.5, 0.8333, 0.3525], ["C", 0.5, 0.3333, 0.3525], ["C", 0.6667, 0.6667, 0.3525], ["C", 0.8333, 0.0, 0.3525], ["C", 0.6667, 0.1667, 0.3525], ["C", 0.8333, 0.5, 0.3525], ["C", 0.0, 0.8333, 0.3525], ["C", 0.0, 0.3333, 0.3525], ["H", 0.1667, 0.6667, 0.3299], ["H", 0.3333, 0.0, 0.3299], ["H", 0.1667, 0.1667, 0.3299], ["H", 0.3333, 0.5, 0.3299], ["H", 0.5, 0.8333, 0.3299], ["H", 0.5, 0.3333, 0.3299], ["H", 0.6667, 0.6667, 0.3299], ["H", 0.8333, 0.0, 0.3299], ["H", 0.6667, 0.1667, 0.3299], ["H", 0.8333, 0.5, 0.3299], ["H", 0.0, 0.8333, 0.3299], ["H", 0.0, 0.3333, 0.3299], ["Si", 0.9955, 0.4965, 0.9991], ["Si", 0.1698, 0.8373, 0.9992], ["Si", 0.9985, 0.9962, 0.0013], ["Si", 0.1658, 0.3295, 0.999], ["Si", 0.3262, 0.661, 0.001], ["Si", 0.337, 0.171, 1.0], ["Si", 0.5029, 0.5055, 0.0002], ["Si", 0.6615, 0.8338, 0.9997], ["Si", 0.4967, 0.9988, 0.9991], ["Si", 0.6663, 0.3394, 0.0004], ["Si", 0.839, 0.6702, 0.0004], ["Si", 0.8326, 0.1624, 0.9994], ["C", 0.1622, 0.6658, 0.0126], ["C", 0.3345, 0.0026, 0.0131], ["C", 0.1667, 0.1657, 0.0128], ["C", 0.332, 0.4973, 0.013], ["C", 0.4953, 0.8315, 0.0129], ["C", 0.5006, 0.3377, 0.0137], ["C", 0.67, 0.6708, 0.0129], ["C", 0.8305, 0.9975, 0.0133], ["C", 0.666, 0.1676, 0.0117], ["C", 0.8342, 0.5017, 0.0134], ["C", 0.0032, 0.8336, 0.0139], ["C", 0.9995, 0.3315, 0.0124], ["Si", 0.1652, 0.6665, 0.0528], ["Si", 0.3334, 0.0003, 0.0529], ["Si", 0.1669, 0.1668, 0.0529], ["Si", 0.3328, 0.4988, 0.053], ["Si", 0.4991, 0.8331, 0.053], ["Si", 0.5, 0.3342, 0.0532], ["Si", 0.6676, 0.6677, 0.053], ["Si", 0.8324, 0.9993, 0.0531], ["Si", 0.6663, 0.1667, 0.0525], ["Si", 0.8338, 0.5005, 0.0531], ["Si", 0.0008, 0.8331, 0.0534], ["Si", 1.0, 0.3329, 0.0527], ["C", 0.1667, 0.5, 0.0663], ["C", 0.3333, 0.8333, 0.0663], ["C", 0.1667, 1.0, 0.0663], ["C", 0.3333, 0.3333, 0.0663], ["C", 0.5, 0.6667, 0.0663], ["C", 0.5, 0.1667, 0.0663], ["C", 0.6667, 0.5, 0.0663], ["C", 0.8333, 0.8333, 0.0663], ["C", 0.6667, 1.0, 0.0663], ["C", 0.8333, 0.3333, 0.0663], ["C", 0.0, 0.6667, 0.0663], ["C", 0.0, 0.1667, 0.0663], ["Si", 0.1667, 0.5, 0.1063], ["Si", 0.3333, 0.8333, 0.1063], ["Si", 0.1667, 1.0, 0.1063], ["Si", 0.3333, 0.3333, 0.1063], ["Si", 0.5, 0.6667, 0.1063], ["Si", 0.5, 0.1667, 0.1063], ["Si", 0.6667, 0.5, 0.1063], ["Si", 0.8333, 0.8333, 0.1063], ["Si", 0.6667, 1.0, 0.1063], ["Si", 0.8333, 0.3333, 0.1063], ["Si", 0.0, 0.6667, 0.1063], ["Si", 0.0, 0.1667, 0.1063], ["C", 0.1667, 0.6667, 0.1196], ["C", 0.3333, 0.0, 0.1196], ["C", 0.1667, 0.1667, 0.1196], ["C", 0.3333, 0.5, 0.1196], ["C", 0.5, 0.8333, 0.1196], ["C", 0.5, 0.3333, 0.1196], ["C", 0.6667, 0.6667, 0.1196], ["C", 0.8333, 0.0, 0.1196], ["C", 0.6667, 0.1667, 0.1196], ["C", 0.8333, 0.5, 0.1196], ["C", 0.0, 0.8333, 0.1196], ["C", 0.0, 0.3333, 0.1196], ["Si", 0.1667, 0.6667, 0.1594], ["Si", 0.3333, 0.0, 0.1594], ["Si", 0.1667, 0.1667, 0.1594], ["Si", 0.3333, 0.5, 0.1594], ["Si", 0.5, 0.8333, 0.1594], ["Si", 0.5, 0.3333, 0.1594], ["Si", 0.6667, 0.6667, 0.1594], ["Si", 0.8333, 0.0, 0.1594], ["Si", 0.6667, 0.1667, 0.1594], ["Si", 0.8333, 0.5, 0.1594], ["Si", 0.0, 0.8333, 0.1594], ["Si", 0.0, 0.3333, 0.1594], ["C", 1.0, 0.5, 0.1726], ["C", 0.1667, 0.8333, 0.1726], ["C", 0.0, 0.0, 0.1726], ["C", 0.1667, 0.3333, 0.1726], ["C", 0.3333, 0.6667, 0.1726], ["C", 0.3333, 0.1667, 0.1726], ["C", 0.5, 0.5, 0.1726], ["C", 0.6667, 0.8333, 0.1726], ["C", 0.5, 1.0, 0.1726], ["C", 0.6667, 0.3333, 0.1726], ["C", 0.8333, 0.6667, 0.1726], ["C", 0.8333, 0.1667, 0.1726], ["Si", 1.0, 0.5, 0.2125], ["Si", 0.1667, 0.8333, 0.2125], ["Si", 0.0, 0.0, 0.2125], ["Si", 0.1667, 0.3333, 0.2125], ["Si", 0.3333, 0.6667, 0.2125], ["Si", 0.3333, 0.1667, 0.2125], ["Si", 0.5, 0.5, 0.2125], ["Si", 0.6667, 0.8333, 0.2125], ["Si", 0.5, 1.0, 0.2125], ["Si", 0.6667, 0.3333, 0.2125], ["Si", 0.8333, 0.6667, 0.2125], ["Si", 0.8333, 0.1667, 0.2125], ["C", 0.1667, 0.6667, 0.2258], ["C", 0.3333, 0.0, 0.2258], ["C", 0.1667, 0.1667, 0.2258], ["C", 0.3333, 0.5, 0.2258], ["C", 0.5, 0.8333, 0.2258], ["C", 0.5, 0.3333, 0.2258], ["C", 0.6667, 0.6667, 0.2258], ["C", 0.8333, 0.0, 0.2258], ["C", 0.6667, 0.1667, 0.2258], ["C", 0.8333, 0.5, 0.2258], ["C", 0.0, 0.8333, 0.2258], ["C", 0.0, 0.3333, 0.2258], ["H", 0.1667, 0.6667, 0.2484], ["H", 0.3333, 0.0, 0.2484], ["H", 0.1667, 0.1667, 0.2484], ["H", 0.3333, 0.5, 0.2484], ["H", 0.5, 0.8333, 0.2484], ["H", 0.5, 0.3333, 0.2484], ["H", 0.6667, 0.6667, 0.2484], ["H", 0.8333, 0.0, 0.2484], ["H", 0.6667, 0.1667, 0.2484], ["H", 0.8333, 0.5, 0.2484], ["H", 0.0, 0.8333, 0.2484], ["H", 0.0, 0.3333, 0.2484], ["O", 0.5733, 0.7208, 0.6877], ["O", 0.3606, 0.8976, 0.9095], ["O", 0.2006, 0.2186, 0.6659], ["Y", 0.9919, 0.1379, 0.644], ["O", 0.7591, 0.4218, 0.7738], ["O", 0.7965, 0.8316, 0.7322], ["O", 0.1364, 0.9158, 0.6715], ["O", 0.1799, 0.8524, 0.9643], ["O", 0.3302, 0.5222, 0.6594], ["O", 0.1109, 0.4987, 0.8029], ["Y", 0.5831, 0.7894, 0.7506], ["Sc", 0.7, 0.5001, 0.6385], ["O", 0.8827, 0.9389, 0.6745], ["O", 0.4251, 0.1295, 0.682], ["Y", 0.1431, 0.1152, 0.7687], ["O", 0.0012, 0.6929, 0.7865], ["Sc", 0.8728, 0.0371, 0.7099], ["Sc", 0.3477, 0.3585, 0.6366], ["O", 0.3361, 0.1741, 0.6146], ["O", 0.0054, 0.023, 0.805], ["O", 0.6755, 0.0083, 0.7323], ["O", 0.89, 0.2049, 0.6781], ["Sc", 0.6151, 0.7051, 0.8158], ["O", 0.772, 0.8278, 0.845], ["Y", 0.3317, 0.987, 0.642], ["Y", 0.7554, 0.2215, 0.7606], ["O", 0.2207, 0.9749, 0.7811], ["O", 0.2138, 0.789, 0.839], ["O", 0.3943, 0.5645, 0.7351], ["Y", 0.509, 0.3648, 0.9359], ["O", 0.1609, 0.3216, 0.9636], ["O", 0.6599, 0.8844, 0.7939], ["Sc", 0.4254, 0.514, 0.6934], ["O", 0.0273, 0.715, 0.7295], ["O", 0.5197, 0.525, 0.9656], ["Y", 0.8245, 0.6347, 0.7541], ["O", 0.2933, 0.7794, 0.6616], ["O", 0.9801, 0.3053, 0.9176], ["Sc", 0.5733, 0.3355, 0.6968], ["O", 0.4289, 0.6504, 0.8301], ["Sc", 0.0295, 0.847, 0.9371], ["O", 0.3142, 0.7207, 0.7712], ["Y", 0.5064, 0.783, 0.6463], ["O", 0.2759, 0.345, 0.7736], ["Y", 0.7797, 0.281, 0.9383], ["Y", 0.0094, 0.1231, 0.9343], ["Sc", 0.1522, 0.7576, 0.6934], ["O", 0.6504, 0.5327, 0.7201], ["O", 0.8334, 0.6651, 0.6114], ["Y", 0.7019, 0.1854, 0.6408], ["O", 0.0611, 0.5409, 0.6853], ["O", 0.8538, 0.8634, 0.9175], ["Sc", 0.7072, 0.704, 0.944], ["O", 0.8537, 0.6842, 0.9654], ["O", 0.8488, 0.165, 0.613], ["Y", 0.8164, 0.7062, 0.88], ["O", 0.165, 0.3335, 0.6144], ["O", 0.148, 0.8324, 0.6141], ["O", 0.5086, 0.0061, 0.6139], ["O", 0.5228, 0.4358, 0.6657], ["Sc", 0.5233, 0.0285, 0.705], ["Sc", 0.3566, 0.0394, 0.9364], ["Sc", 0.2269, 0.1143, 0.696], ["O", 0.82, 0.2259, 0.806], ["Y", 0.4438, 0.795, 0.9371], ["O", 0.6459, 0.5662, 0.9108], ["O", 0.9867, 0.4906, 0.6129], ["O", 0.0698, 0.0915, 0.7252], ["O", 0.305, 0.6413, 0.9667], ["Sc", 0.7606, 0.731, 0.6936], ["O", 0.5816, 0.9966, 0.6681], ["Sc", 0.2845, 0.6852, 0.8135], ["O", 0.9956, 0.9875, 0.6133], ["Sc", 0.1394, 0.4742, 0.9404], ["O", 0.6651, 0.2434, 0.72], ["O", 0.8451, 0.6606, 0.6651], ["Sc", 0.8885, 0.3654, 0.6984], ["O", 0.3578, 0.1872, 0.9657], ["Y", 0.8274, 0.0361, 0.8206], ["O", 0.0099, 0.7252, 0.9021], ["O", 0.6643, 0.8324, 0.6137], ["Sc", 0.197, 0.8135, 0.757], ["Sc", 0.9736, 0.8216, 0.639], ["O", 0.6664, 0.3322, 0.6125], ["O", 0.2678, 0.6114, 0.9109], ["Y", 0.1579, 0.5568, 0.6424], ["Y", 0.1788, 0.474, 0.7601], ["O", 0.7405, 0.3675, 0.6689], ["O", 0.337, 0.6745, 0.6122], ["O", 0.9913, 0.9827, 0.9673], ["O", 0.6409, 0.8262, 0.9645], ["O", 0.3209, 0.8903, 0.7213], ["O", 0.9625, 0.3318, 0.7392], ["O", 0.6162, 0.6157, 0.7769], ["O", 0.3833, 0.3014, 0.7189], ["O", 0.1721, 0.0467, 0.9216], ["Y", 0.8986, 0.4746, 0.8109], ["Y", 0.198, 0.7332, 0.8845], ["O", 0.5544, 0.2052, 0.9198], ["O", 0.8893, 0.6305, 0.8422], ["O", 0.5193, 0.4979, 0.6125], ["O", 0.8316, 0.1497, 0.9646], ["Y", 0.0557, 0.8431, 0.819], ["Sc", 0.4652, 0.4407, 0.7524], ["O", 0.6707, 0.3598, 0.966], ["O", 0.9825, 0.4784, 0.9641], ["O", 0.484, 0.9857, 0.9642]]}, "definitions": "The barrier for holes is the channel's valence edge less the insulator's, and that for electrons is the insulator's conduction edge less the channel's. By our own rule, the glass's valence edge passes over one filled level for every 20 anions, which in oxides usually puts it 0.2 to 0.7 eV under the highest, and with nitrogen can put it further. Its conduction edge passes over up to as many empty levels that are spread over fewer than ten atoms.", "run_times": ["r²SCAN and HSE06 on the channel's crystal (8 atoms): 8 s on 16 vCPUs (Intel Xeon).", "melt, quench and vibrations of the glass with PET-MAD, 6 runs (100 atoms): 1,968 to 2,043 s each on 4 vCPUs (AMD EPYC).", "r²SCAN relaxation of the glass in the DFT code, 6 runs (100 atoms): 74 to 296 s each on 16 vCPUs (AMD EPYC).", "levels of the glass in the DFT code, once with HSE06 and twice with dielectric-dependent PBE0, 6 runs (100 atoms): 212 to 437 s each on 16 vCPUs (AMD EPYC, Intel Xeon).", "melt and quench of the insulator on the channel with PET-MAD, 10 runs (275 atoms): 1,069 to 1,766 s each on 16 vCPUs (AMD EPYC).", "r²SCAN relaxation of the stack in the DFT code, 10 runs (371 atoms): 182 to 312 s each on 16 vCPUs (AMD EPYC, Intel Xeon)."]}